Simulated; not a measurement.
{"formula": "Ce2Ir7", "space_group": "R-3m", "property": "plasma frequency and Fermi velocity", "method": {"name": "r²SCAN", "program": "The DFT code and BoltzTraP2 26.3.1", "known_error": "In our tests on 28 metals, its plasma frequencies missed the measured ones by 13% in the median and were mostly too high, most of all in the magnets Fe and FeSn, at 1.7 and 2.6 times the measured."}, "notes": ["BoltzTraP2 interpolated the bands from 4288 irreducible k-points. The sums over the Fermi surface are at 300 K, without spin–orbit coupling. The plasma frequency is Drude's, unscreened. All electrons are taken to have one mean free path λ, which isn't calculated. Correlations that make electrons heavier are left out.", "These are the figures of the magnetic order that is given, and can change much with that order.", "Where Ce's 4f states lie at the Fermi level, their correlation can make the real velocity and plasma frequency far lower.", "The remaining notes are on the crystal's structure and ground state.", "r²SCAN leaves the 4f electron of trivalent Ce at the Fermi level, which can make an insulator a metal. A partly filled 4f shell has several states in r²SCAN, and a calculation can end in one that is up to 0.1 eV per atom above the lowest."], "caution": "The crystal's structure or ground state is in some doubt; see the notes after the results.", "structure": {"cell": {"a": 5.282, "c": 39.457}, "sites": [["Ce", "6c", 0, 0, 0.3535], ["Ce", "6c", 0, 0, 0.4503], ["Ir", "3a", 0, 0, 0], ["Ir", "6c", 0, 0, 0.1111], ["Ir", "6c", 0, 0, 0.2221], ["Ir", "9d", 0.5, 0, 0.5], ["Ir", "18h", 0.166, 0.834, 0.7233]], "relaxed_in": "r²SCAN", "starting_structure": "a calculated one from the Materials Project"}, "values": {"plasma_frequency_eV": 2.09, "rms_fermi_velocity_1e5_m_per_s": 1.83, "resistivity_times_mean_free_path_1e-16_ohm_m2": 22.6, "lowest_plasma_frequency_eV": 2.01, "highest_plasma_frequency_eV": 2.13, "resistivity_times_mean_free_path_along_best_axis_1e-16_ohm_m2": 21.8, "resistivity_times_mean_free_path_along_worst_axis_1e-16_ohm_m2": 24.4, "spin_polarisation_of_current_percent": -11}, "ground_state": {"method": "r²SCAN", "program": "dft", "energy_above_hull_meV_per_atom": 9, "magnetic_order": "ferromagnetic", "kind_of_order_is_decided_in_this_method": false}, "notes_on_the_results": {"notes": ["The plasma frequency is 2.13 eV in the ab plane and 2.01 along c, with a root mean square of 2.09.", "The resistivity times λ is 21.8 × 10⁻¹⁶ Ω m² in the ab plane and 24.4 along c, with a harmonic mean of 22.6.", "The mean plasma frequency is 1.39 eV for the majority spin and 1.56 eV for the minority spin, which add in squares. In these sums the two spins have 0.45 and 0.43 states per eV and atom, with root-mean-square velocities of 1.70 and 1.95 × 10⁵ m/s. With one relaxation time, the current's spin polarisation is 11%, in favour of the minority spin.", "The remaining notes are on the crystal's structure and ground state.", "The magnetic order is undecided, since the lowest states are too close to rank with confidence. DFT often gives a metal weak moments that the real one lacks, so this one's may not be real."]}, "run_times": {"this_property": ["r²SCAN single point with band energies, 28 runs (18 atoms, 392 k-points, spin-polarised): from 47 s (bands at 42 k-points) to 2.4 min (bands at 320 k-points) on 16 vCPUs, summing to 46 min.", "BoltzTraP2, band interpolation and Boltzmann transport, 5 runs (18 atoms, 36 bands): from 5 s (42 irreducible k-points) to 23 s (1,344 irreducible k-points) on 4 vCPUs (AMD EPYC), summing to 52 s.", "BoltzTraP2, band interpolation and Boltzmann transport (18 atoms, 36 bands, 4,288 irreducible k-points): 1.8 min on 32 vCPUs (AMD EPYC).", "Together these used 13 vCPU-hours."]}}